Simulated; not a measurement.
{"formula": "KLiCuI3", "space_group": "P2_1/m", "property": "electric field gradients and quadrupole couplings", "method": {"name": "r²SCAN+rVV10", "program": "dft", "known_error": "In our tests on 74 crystals, 83 quadrupole couplings of various elements lay typically 10% from the measured ones, and within 25% four times in five, though small ones can be far off."}, "notes": ["The gradients are for atoms at rest. Vzz is the tensor's principal value of largest size. A coupling is the size of eQVzz/h, for the isotope's tabulated quadrupole moment Q (Stone, IAEA, INDC(NDS)-0833, 2021). A site's number counts its element's sites in the structure's order.", "Spin–orbit coupling is left out, which can move the gradients at and beside I. In our tests it moved some heavy elements' by next to nothing, and Bi's in Bi₂Se₃ by over half.", "The remaining notes are on the crystal's structure and ground state.", "r²SCAN binds monovalent Cu in halides too weakly against divalent Cu and the metal, by 0.3 to 0.5 eV for each Cu atom in our tests against measurement. So it makes the real CuCl, CuBr and CuI unstable, and halides with less Cu too stable.", "r²SCAN+rVV10 puts Cu's and Ag's filled d levels too high, so such a compound's gap is typically 1 to 2 eV too narrow, and can close."], "values": {"sites": {"K": {"Vzz_1e21_V_per_m2": -0.84, "asymmetry": 0.76, "isotope": "39K", "quadrupole_coupling_size_MHz": 1.22, "highest_NQR_line_MHz": 0.666}, "Li": {"Vzz_1e21_V_per_m2": 0.02, "asymmetry": 0.12, "isotope": "7Li", "quadrupole_coupling_size_MHz": 0.019, "highest_NQR_line_MHz": 0.009}, "Cu": {"Vzz_1e21_V_per_m2": -1.28, "asymmetry": 0.21, "Vzz_axis": "towards a neighbouring I", "isotope": "63Cu", "quadrupole_coupling_size_MHz": 6.78, "highest_NQR_line_MHz": 3.42}, "I1": {"Vzz_1e21_V_per_m2": 16.5, "asymmetry": 0.18, "isotope": "127I", "quadrupole_coupling_size_MHz": 275, "highest_NQR_line_MHz": 81.9}, "I2": {"Vzz_1e21_V_per_m2": 2.91, "asymmetry": 0.27, "isotope": "127I", "quadrupole_coupling_size_MHz": 48.4, "highest_NQR_line_MHz": 14.3}, "I3": {"Vzz_1e21_V_per_m2": -27.6, "asymmetry": 0.62, "isotope": "127I", "quadrupole_coupling_size_MHz": 459, "highest_NQR_line_MHz": 129}}}, "structure": {"cell": {"a": 9.382, "b": 4.263, "c": 9.858, "beta": 104.87}, "sites": [["K", "2e", 0.1861, 0.25, 0.2253], ["Li", "2e", 0.6455, 0.25, 0.1246], ["Cu", "2e", 0.0635, 0.25, 0.5723], ["I", "2e", 0.117, 0.25, 0.8514], ["I", "2e", 0.5462, 0.25, 0.8274], ["I", "2e", 0.7794, 0.25, 0.4725]], "relaxed_in": "r²SCAN+rVV10", "starting_structure": "a calculated one from the Alexandria database"}, "ground_state": {"method": "r²SCAN+rVV10", "program": "dft", "energy_above_hull_meV_per_atom": 21, "magnetic_order": "none"}, "notes_on_the_results": {"notes": ["By Löwdin's projections, Cu's d orbitals hold 9.90 electrons, and dxy + dx²−y² − (dxz + dyz)/2 − dz² is −0.02, with z along the axis of Vzz. These counts move charge from anions to cations, so they compare only between sites with like neighbours, and to about 0.03 electron. A positive imbalance makes Vzz more positive, but uneven p orbitals, which aren't counted, often outweigh it."]}, "run_times": {"this_property": ["r²SCAN+rVV10 single point with electric field gradients (12 atoms, 100 k-points): 22 s on 16 vCPUs (Intel Xeon).", "r²SCAN+rVV10 single point (12 atoms, 100 k-points): 22 s on 16 vCPUs (Intel Xeon).", "Together these used 12 vCPU-minutes."]}}